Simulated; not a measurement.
{"material": "amorphous Si₇₅Ca₂₅ oxide", "nominal_atomic_percent": {"Ca": 9.09, "O": 63.64, "Si": 27.27}, "how_its_cells_were_made": "The learned potential PET-MAD-S 1.6 cooled 6 melts of about 99 atoms (starting temperature 4000 to 4400 K) at 88 to 98 K/ps, with its pressure corrected to DFT's, to 45% of their starting temperature, and then to 300 K in a few ps. VASP, in r²SCAN+rVV10 without spin, then relaxed each glass's atoms and volume at 0 K. Springs kept the hot anions from pairing. So fast a quench leaves more disorder than a real glass has, and the composition may really crystallise or unmix.", "cell": "Number 2 of 6. One cell's values scatter about the glass's.", "atoms_in_the_cell": {"Ca": 9, "O": 63, "Si": 27}, "structure": {"method": "A learned potential's quench, last relaxed in r²SCAN+rVV10 by our DFT code.", "cubic_cell_side_angstrom": 11.295, "positions_angstrom": {"Ca": [[9.07, 9.41, 3.9], [3.66, 10.03, 7.43], [2.33, 0.74, 1.21], [7.28, 0.03, 8.9], [6.36, 4.74, 5.61], [8.61, 2.64, 11.24], [1.88, 5.22, 1.13], [6.73, 6.05, 1.73], [1.05, 11.13, 4.27]], "O": [[7.46, 8.55, 8.4], [5.24, 0.44, 8.14], [1.61, 2.57, 5.69], [6.88, 1.17, 10.73], [11.1, 4.05, 1.54], [3.54, 3.8, 4.51], [5.02, 2.98, 9.31], [2.57, 7.7, 5.34], [4.08, 1.43, 5.46], [2.96, 9.59, 0.49], [4.51, 1.93, 0.58], [1.65, 5.23, 5.86], [9.79, 8.88, 7.43], [6.88, 2.09, 1.78], [5.04, 7.71, 4.38], [1.11, 4.09, 3.54], [4.54, 5.47, 6.43], [6.58, 9.57, 3.26], [8.45, 1.91, 8.69], [6.94, 8.94, 5.81], [3.28, 6.04, 3.37], [4.76, 10.22, 5.09], [9.75, 7.46, 9.69], [0.92, 1.68, 2.73], [8.62, 3.52, 6.57], [6.25, 2.68, 7.15], [10.59, 10.7, 2.83], [11.0, 6.28, 0.39], [8.31, 0.38, 3.18], [8.96, 9.91, 9.84], [0.89, 8.36, 10.53], [5.05, 5.74, 9.04], [3.36, 2.25, 7.63], [1.0, 11.03, 11.07], [5.77, 4.97, 3.44], [0.49, 7.38, 6.82], [7.56, 9.35, 0.79], [3.22, 0.13, 3.27], [5.59, 11.02, 1.27], [9.22, 0.08, 0.68], [10.31, 2.99, 4.33], [5.81, 0.9, 3.77], [8.0, 7.28, 3.22], [2.8, 6.77, 7.82], [2.1, 0.08, 6.36], [7.65, 2.68, 4.34], [5.14, 7.89, 7.48], [10.01, 8.72, 0.67], [5.59, 4.38, 11.24], [5.22, 8.37, 1.34], [7.29, 4.22, 9.01], [9.84, 2.11, 2.03], [8.64, 4.96, 0.97], [9.72, 7.38, 5.18], [3.05, 8.53, 2.84], [10.28, 6.11, 2.88], [3.88, 4.02, 1.92], [7.3, 6.42, 6.73], [10.98, 9.56, 5.24], [8.59, 5.02, 4.54], [2.79, 3.79, 10.97], [3.18, 6.88, 0.68], [2.6, 9.81, 9.18]], "Si": [[8.99, 9.86, 0.19], [4.93, 2.01, 8.0], [9.12, 6.45, 3.98], [9.69, 0.53, 2.21], [3.46, 7.5, 4.01], [4.38, 0.36, 4.3], [6.75, 7.83, 7.08], [10.67, 8.32, 6.16], [4.39, 6.39, 7.69], [5.82, 9.09, 4.63], [3.52, 8.29, 1.25], [2.7, 1.55, 6.33], [1.96, 3.96, 4.9], [9.04, 8.6, 8.81], [1.81, 9.77, 10.53], [10.12, 5.35, 1.44], [6.22, 9.59, 1.66], [7.73, 3.04, 7.88], [10.81, 7.71, 10.94], [11.26, 2.96, 2.87], [1.91, 6.7, 6.47], [5.96, 1.2, 0.71], [4.21, 4.69, 3.35], [7.17, 1.54, 3.3], [8.94, 3.49, 4.96], [4.16, 3.54, 0.38], [5.75, 4.39, 9.58]]}}, "density": {"method": "The volume that VASP's r²SCAN+rVV10 gave after the learned potential's quench.", "known_error": "It was 4% from the measured density (root mean square) in 45 oxide glasses and dense films.", "g_per_cm3": 2.45}, "thermal_conductivity": {"method": "Calculated by the harmonic theory of Allen and Feldman, in r²SCAN+rVV10 without spin, by our plane-wave PAW DFT code. That relaxed the cell's atoms again at its volume, to 0.003 eV/Å, and found its force constants by perturbation theory, at 500 eV and Γ. They were interpolated to 4×4×4 wavevectors, with the long-ranged forces of the Born charges. A mode's diffusivity sums its couplings to the others by the heat flux, and we gave that sum's delta function a Gaussian's standard deviation of 1.4 meV, which is four spacings of the lower half of the modes. The modes have Bose–Einstein statistics, and the structure is frozen at every temperature. Anharmonicity, the long free paths of sound waves, any electrons' heat and a film's interfaces are left out.", "known_error": "It usually reads low, and it failed its check on films. For about 55 bulk oxide glasses at room temperature, it gave a median 0.8 of the measured value, and 0.65 to 1.1 for eight in ten. About a quarter of those were measured as diffusivities, which we multiplied by our own heat capacities. For 19 oxide and nitride films the median was 0.8 too, but that range was 0.5 to 1.6, and it predicted the changes between one laboratory's films no better than assuming none. In–Zn and In–Ga–Zn oxides read 0.45 to 0.75, and no oxide of Hf or Zr could be checked. Other temperatures are nearly unchecked, and the cold values can be much lower still, as Si₃N₄'s was at 100 K.", "at_300_k_w_per_m_k": 0.752, "along_x_y_and_z_at_300_k_w_per_m_k": [0.758, 0.757, 0.74], "by_temperature_w_per_m_k": {"100 K": 0.379, "150 K": 0.526, "200 K": 0.626, "250 K": 0.698, "300 K": 0.752, "400 K": 0.825, "500 K": 0.871, "600 K": 0.901}}, "dielectric_response": {"method": "Perturbation theory in r²SCAN+rVV10 by our DFT code, on a shifted 2×2×2 mesh, with the ions' part from the harmonic modes at Γ. One soft mode can dominate that part in a cell.", "known_error": "These weren't themselves checked against measurements. In 356 oxide cells both constants were a median 2% above those of a method in VASP, whose static constant erred by about 25% against measured oxides. That one was 1.6 to 1.8 times too high for five of nine films with much La or Zr, and only 0.4 to 0.6 of the four highest measured constants, those of Nb₂O₅, SrTa₂O₆, LaLuO₃ and a bismuth borate.", "electronic_dielectric_constant": 2.36, "static_dielectric_constant": 6.48, "mean_born_charges_e": {"Ca": 2.32, "O": -1.67, "Si": 3.12}}, "run_times": ["r²SCAN+rVV10 relaxation, perturbation theory with a field and Allen–Feldman sums in our DFT code (99 atoms): 401 s on 16 vCPUs (AMD EPYC)."]}